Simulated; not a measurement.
{"reaction": "SiF3(hfac) → SiF3 + hfac", "what": "Loss of hfac from trifluoro(hexafluoroacetylacetonato)silane as a radical, in the gas", "ligands": {"hfac": "hexafluoroacetylacetonato"}, "about": "Each species is calculated as one uncharged molecule in vacuum, in its lowest form found, whatever its form in a real solid, liquid or vapour. Molecules are chosen to fill series, and some have never been made.", "series": ["Loss of X from SiF3X as a radical, in the gas", "Loss of hfac from Si(hfac)Z3 as a radical, in the gas"], "method": {"program": "The DFT code, in Gaussian basis sets, with all electrons and scalar relativity (X2C).", "structures": "Shapes, conformers and spins were searched with the learned potential OrbMol-v2. The lowest few of each spin were then relaxed in PBE0-D3(BJ), which also gave the harmonic vibrations. That used x2c-TZVPPall on C and H, and the energies' basis on other atoms.", "energies": "Single points on those structures, each with a search for lower electronic states, in x2c-TZVPPall (quadruple zeta from K on) with added diffuse functions, and with no counterpoise correction. Open shells are unrestricted, and so is a singlet where that lowers it. Each species has the spin that is lowest in ωB97M-V, which is the main method. ωB97M(2) is a double hybrid.", "CCSD(T)": "On restricted Hartree–Fock orbitals, in x2c-TZVPPall, plus MP2's change on going to x2c-QZVPPall with added diffuse functions. Hf to Hg instead have cc-pwCVTZ-PP and cc-pwCVQZ-PP, with core potentials. The valence is correlated, with any shells just under it, and the rest is frozen. It isn't extrapolated to a complete basis.", "thermal_terms": "An ideal gas at 1 bar, of rigid rotors with PBE0-D3(BJ)'s unscaled harmonic vibrations. The entropy of modes under about 100 cm⁻¹ is damped by Grimme's formula. Only one conformer counts, so entropies and free energies of floppy molecules are rough. All the methods share these terms, and the spin–orbit shift.", "charges_and_bond_orders": "Intrinsic charges and spin populations come from the DFT code's own form of intrinsic atomic orbitals, and bond orders are Wiberg–Mayer indices in similar orbitals.", "spin_orbit_coupling": "Only degenerate radicals' first-order lowering is counted, from their PBE0 orbitals, or for a free atom from the DFT code's built-in PBE atom."}, "check_against_measurements": "This reaction counts as unchecked, as the check had too few cases like it. On 36 measured main-group bond enthalpies (nearly all to H, halogens or alkyls, and none of them to Ga or In), ωB97M-V is off by a mean of 10 kJ/mol (3.1%), and passes the marks that were set beforehand.", "check_of_the_search": "Of 139 random reactions that were searched again, with 2.5 times the effort and other random starts, 0 of 263 species and 2 of 32 saddles came out over 4 kJ/mol lower. The largest fall in a barrier was 41 kJ/mol (13%). The reaction enthalpies moved by a mean of 0.1 kJ/mol (0.04%). That leaves out 1 whose repeat hadn't ended.", "products_less_reactants": {"enthalpy_at_298_K_kJ_per_mol": {"ωB97M-V": 457.1, "PBE0-D3(BJ)": 435.3, "r²SCAN-D4": 434.2, "ωB97M(2)": 450.3, "CCSD(T)": 451.1}, "agreement": "The 5 values agree on its sign. They span 23 kJ/mol, or 5% of ωB97M-V's.", "its_parts_kJ_per_mol": {"ωB97M-V electronic energy": 470.5, "spin–orbit shift": 0.0, "PBE0-D3(BJ) zero-point energy": -16.2, "heating to 298 K": 2.8}, "PBE0-D3(BJ)_entropy_at_298_K_J_per_mol_K": 211, "ωB97M-V_Gibbs_energy_at_1_bar_kJ_per_mol": {"298 K": 394, "500 K": 350, "700 K": 306}, "D3(BJ)_dispersion's_part_of_PBE0's_value_kJ_per_mol": 11.2}, "the_broken_bond_in_PBE0-D3(BJ)": {"ligand": "hfac", "binds": "by 2 of its 2 possible donor atoms", "distances_Å": {"Si–O": [1.699, 2.02]}, "sum_of_those_bonds'_orders": 0.94, "ligand's_intrinsic_charge_e": -0.35, "ligand's_Bader_charge_e": -0.81, "electronic_energy_to_part_the_unrelaxed_fragments_kJ_per_mol": 518, "their_relaxation_afterwards_kJ_per_mol": {"the rest": -23, "the ligand": -47}}, "ceilings_on_the_rate": {"method": "A rough ceiling, as no path was searched: the equilibrium constant, times the rate at which the two products would rejoin if every collision of hard spheres 5 Å across did so, and at most kT/h. A barrier to rejoining, a change of spin or the need to line up makes the real rate lower, perhaps by powers of ten. It's the forward rate alone, in the high-pressure limit, so a small molecule at a reactor's pressure can be far slower, and a surface far faster. The rates aren't checked against measurements, and an error of 10 kJ/mol changes one 8-fold at 300 °C. The methods share their entropies, whose error can be tenfold too, and isn't in the spread.", "200 °C": {"log10_of_the_rate_per_s": {"ωB97M-V": -29.6, "PBE0-D3(BJ)": -27.2, "r²SCAN-D4": -27.1, "ωB97M(2)": -28.8, "CCSD(T)": -28.9}, "spread_across_methods_in_powers_of_ten": 2.5, "in_ωB97M-V": {"set_by": "the products' parting", "ΔH_kJ_per_mol": 456, "log10_of_the_prefactor_of_exp(−ΔH/RT)_per_s": 20.8}}, "300 °C": {"log10_of_the_rate_per_s": {"ωB97M-V": -20.8, "PBE0-D3(BJ)": -18.8, "r²SCAN-D4": -18.7, "ωB97M(2)": -20.1, "CCSD(T)": -20.2}, "spread_across_methods_in_powers_of_ten": 2.1, "in_ωB97M-V": {"set_by": "the products' parting", "ΔH_kJ_per_mol": 455, "log10_of_the_prefactor_of_exp(−ΔH/RT)_per_s": 20.7}}, "400 °C": {"log10_of_the_rate_per_s": {"ωB97M-V": -14.6, "PBE0-D3(BJ)": -12.9, "r²SCAN-D4": -12.8, "ωB97M(2)": -14.0, "CCSD(T)": -14.1}, "spread_across_methods_in_powers_of_ten": 1.8, "in_ωB97M-V": {"set_by": "the products' parting", "ΔH_kJ_per_mol": 454, "log10_of_the_prefactor_of_exp(−ΔH/RT)_per_s": 20.7}}}, "species": [{"species": "SiF3(hfac)", "name": "trifluoro(hexafluoroacetylacetonato)silane", "formula": "C5HF9O2Si", "spin": "singlet", "starts_relaxed": {"by the learned potential": 32, "by DFT, until clearly higher": 3}, "in_PBE0-D3(BJ)": {"bonds_to_the_centre": [{"ligand": "F", "count": 1, "distances_Å": {"Si–F": 1.592}, "bond_order": 0.64, "relaxed_force_constant_N_per_m": 506, "ligand's_intrinsic_charge_e": -0.57}, {"ligand": "F", "count": 2, "distances_Å": {"Si–F": 1.579}, "bond_order": 0.67, "relaxed_force_constant_N_per_m": 534, "ligand's_intrinsic_charge_e": -0.55}, {"ligand": "hfac", "count": 1, "binds": "by 2 of its 2 possible donor atoms", "distances_Å": {"Si–O": [1.699, 2.02]}, "sum_of_those_bonds'_orders": 0.94, "ligand's_intrinsic_charge_e": -0.35}], "angles_degrees": {"F–Si–F": [99, 122], "F–Si–O": [82, 92, 117, 179], "O–Si–O": [87]}, "centre's_charge_e": {"intrinsic": 2.02, "Bader": 3.34}, "dipole_moment_D": 4.1, "highest_filled_level_eV": -9.31, "orbital_gap_eV": 5.47, "zero_point_energy_kJ_per_mol": 205.4, "entropy_at_298_K_J_per_mol_K": 533, "strongest_harmonic_infrared_bands_[cm⁻¹,km/mol]": [[861, 282], [1246, 309], [1292, 665], [1638, 310], [1759, 268]], "atoms_Å": "Si 0.000 0.000 0.000; F 0.878 0.746 1.098; F -0.164 1.191 -1.023; F 0.965 -1.215 -0.291; F -2.089 -2.061 -3.525; C -2.888 -2.103 -2.481; F -3.169 -3.377 -2.197; F -4.031 -1.483 -2.781; C -2.254 -1.434 -1.248; O -1.130 -0.950 -1.379; C -3.002 -1.416 -0.047; C -2.439 -0.825 1.034; C -3.168 -0.758 2.374; F -4.364 -1.338 2.300; F -2.458 -1.377 3.310; F -3.337 0.509 2.736; O -1.275 -0.265 1.092; H -3.984 -1.857 0.009"}}, {"species": "SiF3", "name": "silicon trifluoride", "formula": "F3Si", "spin": "doublet", "⟨S²⟩_in_ωB97M-V": 0.751, "starts_relaxed": {"by the learned potential": 16, "by DFT, until clearly higher": 3}, "in_PBE0-D3(BJ)": {"bonds_to_the_centre": [{"ligand": "F", "count": 3, "distances_Å": {"Si–F": 1.581}, "bond_order": 0.73, "relaxed_force_constant_N_per_m": 555, "ligand's_intrinsic_charge_e": -0.54}], "angles_degrees": {"F–Si–F": [108]}, "centre's_charge_e": {"intrinsic": 1.63, "Bader": 2.55}, "centre's_intrinsic_spin_population": 0.83, "dipole_moment_D": 1.11, "highest_filled_level_eV": -7.92, "orbital_gap_eV": 4.48, "zero_point_energy_kJ_per_mol": 22.1, "entropy_at_298_K_J_per_mol_K": 283, "strongest_harmonic_infrared_bands_[cm⁻¹,km/mol]": [[282, 20], [399, 58], [826, 75], [954, 371]], "atoms_Å": "Si 0.000 0.000 0.000; F -1.015 0.765 0.940; F -0.079 0.652 -1.438; F 1.459 0.234 0.562"}}, {"species": "hfac", "name": "the neutral radical of the hexafluoroacetylacetonato ligand", "formula": "C5HF6O2", "smiles": "[O]C(=CC(=O)C(F)(F)F)C(F)(F)F", "spin": "doublet", "⟨S²⟩_in_ωB97M-V": 0.775}], "run_times": ["search over shapes, conformers and spins, with the learned potential OrbMol-v2, 3 runs (4 to 18 atoms): 37 to 103 s each on 4 vCPUs (AMD EPYC).", "PBE0-D3(BJ) relaxations and vibrations, in the DFT code, 2 runs (14 to 18 atoms): 222 to 733 s each on 8 vCPUs (AMD EPYC).", "single points in four functionals, with PBE0's charges and bond orders, in the DFT code, 2 runs (14 to 18 atoms): 73 to 198 s each on 8 vCPUs (AMD EPYC).", "PBE0-D3(BJ) relaxations and vibrations, in the DFT code (4 atoms): 34 s on 4 vCPUs (AMD EPYC).", "single points in four functionals, with PBE0's charges and bond orders, in the DFT code (4 atoms): 13 s on 4 vCPUs (AMD EPYC).", "CCSD(T) in a triple-zeta basis, and MP2 in a quadruple-zeta one, in the DFT code (18 atoms): 33 s on one H200.", "CCSD(T) in a triple-zeta basis, and MP2 in a quadruple-zeta one, in the DFT code (4 atoms): 16 s on 4 vCPUs (AMD EPYC).", "CCSD(T) in a triple-zeta basis, and MP2 in a quadruple-zeta one, in the DFT code (14 atoms): 47 s on one H100.", "PBE0-D3(BJ) single points of the two unrelaxed fragments, in the DFT code (14 atoms): 32 s on 8 vCPUs (AMD EPYC)."]}